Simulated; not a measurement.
{"formula": "Mg3Pd2Zn3", "space_group": "Cmcm", "property": "electric field gradients and quadrupole couplings", "method": {"name": "r²SCAN", "program": "our DFT code", "known_error": "In our tests on 74 crystals, 83 quadrupole couplings of various elements lay typically 10% from the measured ones, and within 25% four times in five, though small ones can be far off."}, "notes": ["The gradients are for atoms at rest. Vzz is the tensor's principal value of largest size. A coupling is the size of eQVzz/h, for the isotope's tabulated quadrupole moment Q (Stone, IAEA, INDC(NDS)-0833, 2021). A site's number counts its element's sites in the structure's order.", "The gradient at Pd is what is left of large parts that cancel. In our repeats of gradients over 0.3 × 10²¹ V/m² that passed our other checks, our DFT code's and VASP's sizes differed by over a quarter at 3 of 36 sites of Pd and 12 of 55 of Pt."], "caution": "Some of these results are doubtful; see the notes after them.", "values": {"sites": {"Mg1": {"Vzz_1e21_V_per_m2": 0.48, "asymmetry": 0.05, "isotope": "25Mg", "quadrupole_coupling_size_MHz": 2.32, "highest_NQR_line_MHz": 0.694}, "Mg2": {"Vzz_1e21_V_per_m2": -1.08, "asymmetry": 0.71, "isotope": "25Mg", "quadrupole_coupling_size_MHz": 5.2, "highest_NQR_line_MHz": 1.44}, "Pd": {"Vzz_1e21_V_per_m2": 2.82, "asymmetry": 0.02, "isotope": "105Pd", "quadrupole_coupling_size_MHz": 45.0, "highest_NQR_line_MHz": 13.5}, "Zn1": {"Vzz_1e21_V_per_m2": 6.79, "asymmetry": 0.54, "Vzz_axis": "along a", "isotope": "67Zn", "quadrupole_coupling_size_MHz": 20.0, "highest_NQR_line_MHz": 5.71}, "Zn2": {"Vzz_1e21_V_per_m2": -3.72, "asymmetry": 0.31, "Vzz_axis": "at 39° to its shortest bond (to Pd)", "isotope": "67Zn", "quadrupole_coupling_size_MHz": 11.0, "highest_NQR_line_MHz": 3.23}}}, "structure": {"cell": {"a": 3.031, "b": 10.208, "c": 16.958}, "sites": [["Mg", "4c", 0, 0.1473, 0.25], ["Mg", "8f", 0, 0.4673, 0.117], ["Pd", "8f", 0, 0.2592, 0.6239], ["Zn", "4c", 0, 0.8789, 0.25], ["Zn", "8f", 0, 0.1374, 0.0145]], "relaxed_in": "r²SCAN", "starting_structure": "a calculated one from the Alexandria database"}, "ground_state": {"method": "r²SCAN", "program": "our DFT code", "energy_above_hull_meV_per_atom": 106, "magnetic_order": "none"}, "notes_on_the_results": {"notes": ["At Mg1, Mg2 and Pd, a coarser mesh of k-points may change the gradient by up to a quarter, or by 0.04 × 10²¹ V/m² where it is small."]}, "run_times": {"this_property": ["Our DFT code, r²SCAN single point with electric field gradients, 2 runs (16 atoms): 29 s (384 k-points) and 34 s (768 k-points) on 16 vCPUs (Intel Xeon)."]}}